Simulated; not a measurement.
{"formula": "Pd8Bi3Te", "space_group": "Cm", "property": "orbital make-up of the electronic states", "method": {"name": "r²SCAN, with Löwdin's projections of the states", "program": "our DFT code", "known_error": "In our tests on 61 crystals, our DFT code and VASP agreed within 0.05 eV on a centre and 1 point on a share nine times in ten, but another choice of orbitals often changes a share by 10 to 60% of itself, and typically moves a centre by 0.1 eV, or by 0.3 for an early metal's d and 0.7 for a metal's p."}, "notes": ["Our DFT code projects the states on free atoms' orbitals, made orthogonal by Löwdin's method, and our own script averages over energy, so counts and shares are approximate.", "A shell's centre is the mean energy of the middle 80% of its filled states, over all its element's atoms, and its marks are the means around their 10% and 90% points. Its count includes its share of the bonds, so a formally empty shell has one too.", "Energies are from the Fermi level, and states are counted down to −12 eV, or −17 for Bi 6s, Bi 6p, Te 5s and Te 5p. A shell may have gaps between its marks, so its centre is a mean and needn't be a level. Weight in a distant band can pull a mark far out, and the centre too.", "Densities of states are of both spins, and are converged to about 5%, except beside narrow peaks and in dips. Those at the Fermi level are averaged over about 0.1 eV, so beside a steep edge they take in its tail.", "The rest of the states lies in shells that aren't named, such as most elements' outer s, or in no orbital, as between the atoms. Most metals' empty p shells aren't projected on, so their neighbours' counts and shares take in part of that weight.", "These states are calculated without spin–orbit coupling, which would split Bi 6p and Te 5p."], "values": {"filled_shells": {"Pd 4d": {"electrons_per_atom": 9.4, "centre_eV": -2.83, "lower_mark_eV": -4.7, "upper_mark_eV": -1.3}, "Bi 6s": {"electrons_per_atom": 1.8, "centre_eV": -11.25, "lower_mark_eV": -12.3, "upper_mark_eV": -4.3}, "Bi 6p": {"electrons_per_atom": 3.1, "centre_eV": -3.68, "lower_mark_eV": -5.7, "upper_mark_eV": -0.6}, "Te 5s": {"electrons_per_atom": 1.7, "centre_eV": -12.59, "lower_mark_eV": -13.1, "upper_mark_eV": -5.8}, "Te 5p": {"electrons_per_atom": 4.0, "centre_eV": -4.64, "lower_mark_eV": -6.4, "upper_mark_eV": -0.9}}, "states_at_the_fermi_level_per_eV_per_atom": 0.5, "mean_states_per_eV_per_atom_in_ranges_from_the_fermi_level": {"−1.5 to 0 eV": 0.7, "−0.3 to 0 eV": 0.54, "0 to 0.3 eV": 0.48, "0 to 1.5 eV": 0.42}, "shares_at_the_fermi_level_percent": {"Pd 4d": 48, "Bi 6p": 30, "Te 5p": 8, "Bi 6s": 2, "Te 5s": 1, "the rest": 10}, "states_at_the_fermi_level_per_eV_per_atom_of_its_element": {"Pd 4d": 0.36, "Bi 6s": 0.049, "Bi 6p": 0.6, "Te 5s": 0.065, "Te 5p": 0.49}}, "structure": {"cell": {"a": 8.802, "b": 7.251, "c": 8.52, "beta": 117.08}, "sites": [["Pd", "2a", 0, 0, 0], ["Pd", "2a", 0.0878, 0, 0.7099], ["Pd", "2a", 0.1845, 0, 0.3975], ["Pd", "2a", 0.7204, 0, 0.4292], ["Pd", "4b", 0.184, 0.3043, 0.93], ["Pd", "4b", 0.4759, 0.2123, 0.4687], ["Bi", "2a", 0.3512, 0, 0.1648], ["Bi", "4b", 0.3355, 0.2448, 0.7069], ["Te", "2a", 0.857, 0, 0.217]], "relaxed_in": "r²SCAN", "starting_structure": "a calculated one from the Alexandria database"}, "ground_state": {"method": "r²SCAN", "program": "our DFT code", "energy_above_hull_meV_per_atom": 104, "magnetic_order": "none"}, "notes_on_the_results": {"notes": ["Within 1.5 eV of the Fermi level the density of states, per eV and atom and averaged over about 0.1 eV, is highest (1.49) at the lower end of that range. Within 1.5 eV of the Fermi level it is lowest (0.32) at the upper end of that range."]}, "run_times": {"this_property": ["Our DFT code, r²SCAN single point with density of states (12 atoms, 7×7×7 k-mesh, 13×13×13 k-mesh for the density of states): 4.8 min on 16 vCPUs (Intel Xeon)."]}}